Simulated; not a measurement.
{"film": "amorphous In–Ga–Zn oxide (In:Ga:Zn = 4:1:1)", "defect": "one added H", "method": "Plane-wave PAW DFT in VASP 6.6.1, with the potentials In_d, Ga_d_GW, Zn, O and H, at 450 eV, in a periodic amorphous cell of about 72 metal atoms, made self-consistent at the one k-point (¼, ¼, ¼). Each run begins with a rough one in PBEsol, which in a charged cell gives a BRMIX warning, as it starts from neutral atoms. Every run is a single point at a structure that r²SCAN relaxed in our DFT code, in a cell that a learned potential had quenched. A defect's structure is a minimum from a search about one site. It needn't be the lowest there, nor its charge the stable one. The cell has one defect for about 100 O, and a uniform background cancels any charge. Its O are matched to the perfect film's by the least movement, which also names any vacant site, and a distance from the defect is from the nearest of that site and its H. r²SCAN and LAK are meta-GGAs, and HSE06 is a screened hybrid. A quadrupole coupling, as NMR sees it, is C_Q = eQV_zz/h, where V_zz is the largest principal value in size of the electric field gradient at the nucleus, with the atoms at rest and no spin. η is that tensor's asymmetry, from 0 to 1, and near 1 the sign of C_Q means little. Q is 2.85783 for ²H, −25.58 for ¹⁷O, 772 for ¹¹⁵In, 107 for ⁷¹Ga and 122 for ⁶⁷Zn, in mb (Pyykkö, Mol. Phys. 116, 1328, 2018), the last good to 8%. The cores are frozen, so their polarisation is left out. The atoms described are any H, any hydroxyl's O, the nearest metal to any H on metal and, where electrons are trapped, the nearby metal or pair of metals whose spheres gain most s electrons in r²SCAN. Beside an H, those must also match the metals that hold the electrons in our DFT code. If that leaves no O or no metal, the most changed one is added, which is that within 4 Å whose 1s level the defect moves most, up or down. In, Ga and Zn count as bonded to O within 2.65, 2.35 and 2.5 Å, and to H within 2.45, 2.2 and 2.25, and H to O within 1.3.", "film's_making": "The film is modelled by 7 cubic, periodic and stoichiometric cells of 174 atoms, with no surface and no hydrogen of their own. A learned potential cooled each from a melt, at 10 K/ps from 1,900 to 700 K, at no pressure. 1 more of this film's cells was dropped for beginning to crystallise. r²SCAN relaxed the cells to zero pressure, though a cube keeps a shear stress of about 1 GPa, and aged them: it put a vacancy (neutral, and +2) or a proton at each O, or a hydride beside each metal atom, relaxed, undid that and relaxed again, and kept any form that was over 0.04 eV lower with no O–O or metal–metal bond. A wider search can still find lower ones. A sputtered or ALD film isn't made so, and its structure may differ.", "known_errors": "Against PySCF's r²SCAN with all electrons in 11 small molecules, the gradients at In, Ga and Zn were on average 10 to 12% too small with the usual potentials, and 2 to 4% with semicore ones, which free the next s and p shells. With either they were about 4% too small at O, and 3% too large at H. In four cells of amorphous InGaZnO₄, semicore potentials raised In's by 10%, Ga's by 9% and Zn's by 4%. No value here is corrected for that. In five defects' cells with the usual potentials, a cutoff of 600 eV or four k-points moved an element's in r²SCAN by under 1% on average. No larger cell was tried, and no second code has repeated a film.", "lab_check": "Against seven measured couplings of Zn, Ga and O in crystalline oxides and hydroxides, r²SCAN's median miss was 20%, which misses our bar of 15%, LAK's 20% and HSE06's 18%. r²SCAN's were 20 to 26% too small at three Ga, 43% at the one Zn, and up to 17% too large at three O. With semicore potentials, which we tried afterwards, its median miss was 18%. We found none at In or H, or in a film.", "series": "Quadrupole couplings: added H atoms in amorphous In–Ga–Zn oxide (In:Ga:Zn = 4:1:1)", "cell": {"name": "cell 7, site 130", "atoms_with_no_defect": "In48 Ga12 Zn12 O102", "side_Å": 13.24, "film's_density_g/cm³": 6.37}, "charge": "−1", "hydrogen_is": "a hydroxyl", "atoms_within_4_Å_of_the_defect_or_described_below,_by_their_numbers_in_this_cell,_xyz_in_Å": "H 174: 0.00 0.00 0.00; O 113: 0.96 -0.08 0.10; O 157: -0.32 -1.53 -1.80; In 39: -1.00 2.09 1.23; In 25: 1.38 -0.40 2.25; O 145: -2.30 0.77 -1.15; In 26: 1.45 2.24 -0.30; In 19: -0.52 -2.65 -0.02; In 4: 1.55 -0.72 -2.12; O 100: 0.03 -1.97 1.98; Ga 51: -1.49 -0.26 -2.44; O 116: -2.34 -1.58 0.70; O 130: 2.28 1.16 -1.94; O 165: -2.06 0.79 2.56; Zn 62: -1.85 -1.38 2.68; O 135: -0.34 0.83 -3.43; Ga 57: -3.56 -0.23 -0.01; O 84: 3.27 -0.78 1.48; O 93: 1.38 -3.58 0.15; O 77: 0.30 3.42 -1.72; O 129: 0.60 0.99 3.70; O 125: 3.31 -1.68 -1.40", "about_this_form": ["This form is a minimum in r²SCAN, but not in HSE06. Relaxing it in HSE06 in our DFT code led to another structure, with a move of 0.6 Å and a formation energy about 0.1 eV lower. All values here, HSE06's included, are at r²SCAN's structure.", "A wider search in r²SCAN has since found a lower form at this site and charge.", "In r²SCAN this form's highest filled level lies over the conduction edge or within 0.3 eV of it, so in a larger cell the band may take its electrons.", "Its H is bonded as at charge +1, and metals nearby trap the two further electrons. Except in Ga-rich films with no In, such forms nearly always lie over their site's form at +1 in HSE06, even with the Fermi level at the conduction edge."], "nuclei": [{"nucleus": "²H of atom 174", "is": "a hydroxyl's H", "neighbours_(and_how_many_O_each_metal_has)": "nearest O at 0.968 and 2.38 Å; its O has In at 2.21 Å (5 O), In at 2.39 Å (5 O), In at 2.41 Å (5 O)", "C_Q_MHz": {"r²SCAN": 0.29, "LAK": 0.29, "HSE06": 0.292}, "η": {"r²SCAN": 0.02, "LAK": 0.02, "HSE06": 0.02}}, {"nucleus": "¹⁷O of atom 113", "is": "a hydroxyl's O", "neighbours_(and_how_many_O_each_metal_has)": "In at 2.21 Å (5 O), In at 2.39 Å (5 O), In at 2.41 Å (5 O); H at 0.968 Å", "from_the_defect_Å": 0.97, "in_the_perfect_film": "In at 2.04 Å (5 O), In at 2.05 Å (5 O), In at 2.13 Å (6 O)", "moved_from_there_Å": 1.42, "in_the_perfect_film_in_r²SCAN": {"C_Q_MHz": 4.99, "η": 0.14}, "C_Q_MHz": {"r²SCAN": -6.82, "LAK": -7.24, "HSE06": -6.81}, "η": {"r²SCAN": 0.53, "LAK": 0.49, "HSE06": 0.59}}, {"nucleus": "¹¹⁵In of atom 39", "is": "a metal with a share of the trapped electrons", "neighbours": "O at 2.13, 2.15 and 2.23 Å; nearest metal In at 2.89 Å", "from_the_defect_Å": 2.62, "in_the_perfect_film": "O at 2.04, 2.08, 2.14, 2.15 and 2.54 Å; nearest metal Zn at 3.35 Å", "moved_from_there_Å": 0.29, "s_electrons_gained_in_r²SCAN": 0.18, "in_the_perfect_film_in_r²SCAN": {"C_Q_MHz": 171, "η": 0.66}, "C_Q_MHz": {"r²SCAN": -183, "LAK": -201, "HSE06": -201}, "η": {"r²SCAN": 0.76, "LAK": 0.68, "HSE06": 0.69}}, {"nucleus": "¹¹⁵In of atom 26", "is": "a metal with a share of the trapped electrons", "neighbours": "O at 2.13, 2.17, 2.22, 2.32 and 2.41 Å; nearest metal In at 2.89 Å", "from_the_defect_Å": 2.69, "in_the_perfect_film": "O at 2.05, 2.11, 2.12, 2.14 and 2.24 Å; nearest metal In at 3.06 Å", "moved_from_there_Å": 0.27, "s_electrons_gained_in_r²SCAN": 0.05, "in_the_perfect_film_in_r²SCAN": {"C_Q_MHz": 110, "η": 0.87}, "C_Q_MHz": {"r²SCAN": -145, "LAK": -154, "HSE06": -152}, "η": {"r²SCAN": 0.7, "LAK": 0.7, "HSE06": 0.7}}], "other_atoms_within_4_Å": {"columns": "the atom (and its neighbours), its distance from the defect in Å, C_Q in MHz in the perfect film in r²SCAN, the same here in r²SCAN, LAK and HSE06, and η here in r²SCAN", "rows": ["O 157 (In2Ga) 2.38 5.60 4.77 4.42 4.98 0.29", "In 25 (5 O, was 6 O) 2.67 93 142 142 149 0.76", "O 145 (Ga3, was InGa3) 2.68 -3.24 4.25 4.07 4.41 0.40", "In 19 (5 O) 2.70 -163 -169 -166 -178 0.82", "In 4 (5 O, was 4 O) 2.72 210 -239 -237 -252 0.52", "O 100 (In3Zn) 2.79 -1.59 1.74 1.64 1.87 0.87", "Ga 51 (4 O) 2.87 12.3 8.9 8.9 9.2 0.88", "O 116 (In2GaZn) 2.91 2.84 -2.58 -2.49 -2.70 0.71", "O 130 (In3, was In4) 3.21 3.73 4.84 4.43 5.12 0.09", "O 165 (In3Zn) 3.38 -3.97 -3.45 -3.29 -3.50 0.66", "Zn 62 (5 O) 3.54 -18.3 -19.0 -19.5 -19.5 0.52", "O 135 (InGaZn) 3.55 3.37 4.15 3.90 4.31 0.10", "Ga 57 (5 O) 3.56 -15.1 -12.5 -12.6 -12.8 0.23", "O 84 (In3) 3.67 4.12 3.50 3.22 3.74 0.71", "O 93 (In3Ga) 3.84 3.22 3.42 3.20 3.53 0.73", "O 77 (In3Zn) 3.84 -1.56 -0.72 -0.56 0.69 0.73", "O 129 (In4) 3.87 -1.97 -3.40 -3.27 -3.50 0.43", "O 125 (In4) 3.96 3.02 2.87 2.63 3.04 0.92"]}, "run_times": ["r²SCAN ground state, with core levels and field gradients, in VASP, 2 runs (174 to 175 atoms): 529 to 700 s each on 16 vCPUs (AMD EPYC, Intel Xeon).", "LAK ground state, with core levels and field gradients, in VASP (175 atoms): 586 s on 16 vCPUs (Intel Xeon).", "HSE06 ground state, with core levels and field gradients, in VASP (175 atoms): 3,575 s on 16 vCPUs (AMD EPYC)."]}